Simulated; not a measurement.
{"material": "LaZn on 4H-SiC(0001)", "family": "contacts to silicon carbide", "design": {"semiconductor": "4H-SiC", "face": "(0001)", "contact": "LaZn"}, "name": "LaZn on 4H-SiC(0001)", "semiconductor": "4H-SiC", "semiconductor_face": "(0001)", "contact": "LaZn", "contact_structure": "relaxed from COD 9008827", "contact_space_group": "Pm-3m", "spin": "none, so any magnetic order is left out", "terminating_element": null, "segregated_element": null, "method": "Periodic cells of alternating semiconductor and contact, each with two interfaces and its own orientation of the contact, which takes the strain. The learned potential PET-MAD chose each cell's endings and arrangement. Our DFT code then relaxed all but the semiconductor's middle in r²SCAN (PAW, 480 eV). A barrier joins r²SCAN's Fermi level to the bulk's HSE06 band edges through the electrostatic potential in that middle, with spin–orbit coupling in the valence edge. It is the named face's, and the interface energy is the mean of that face's and the opposite one's. The interface energy is against the bulk semiconductor and the strained contact, whose strain energy is the learned potential's, at the chemical potentials given, which are in the middle of any range that is left free, and against the pure element for any added atoms. That with no reservoir has each cell at the potentials that favour it least, of those that the two crystals allow. A relaxation has settled once its forces are under 0.12 eV/Å and the next step promises under 0.03 eV, or once they are under 0.35 eV/Å and two steps have gained under 0.03 eV.", "check_against_measurements": {"summary": "This method failed its comparison with measurements on such contacts. Against 8 published barriers of cleanly laid or reacted contacts on bare 6H-SiC, it was 0.39 eV off (root mean square), and 0.18 eV too high on average. Seven more, on oxygen-covered 3C-SiC, were 0.71 eV too low. Over all 15, the difference between two contacts was 0.51 eV off, which is worse than the 0.41 eV of predicting none, and had the right sign in only 12 of 23 pairs that differ by 0.2 eV or more. Most compounds, and interface energies, are unchecked. The calculated gaps are 0.11 to 0.14 eV under the measured ones in Hara's thesis (Kyoto University). So these values are this method's, and aren't known to be a real contact's.", "properties": {}}, "notes": ["on this polar face the barrier is rough, as the potential's slope in the semiconductor's middle is followed in a straight line to the face", "every interface is clean and at 0 K; the search lets the outer 3 to 4 Å of each crystal mix, which for a reactive metal can take up most or all of the contact, as that may be only 11 Å thick", "the search is short and can miss the lowest arrangement, and the barriers have no image lowering or band bending", "the k-mesh is shifted to leave out the zone's centre, so states at a band's very edge aren't sampled; a negative barrier means that the Fermi level lies in the band, and its size is rough", "VASP supplied the band edges' small steps from the k-mesh to the true extrema, and the spin–orbit shift", "the search could add or remove outer atoms, so the element that meets the contact needn't be the one that usually ends this face"], "electron_barrier_eV": 1.3, "hole_barrier_eV": 1.84, "hse06_band_gap_eV": 3.14, "interface_energy_J_per_m2": 1.42, "interface_energy_with_no_reservoir_J_per_m2": 1.67, "values_are": "means over the cells", "cells_without_a_result": 0, "barrier_standard_error_eV": 0.19, "barrier_standard_error_is": "from the 0.27 eV by which such a contact's cells usually scatter", "chemical_potentials_against_the_elements_eV": {"Si": -0.36, "C": -0.36, "La": -0.34, "Zn": -0.34}, "cells": [{"contact_face": "(111)", "contact_strains_percent": [0.4, 0.4], "area_angstrom2": 24.6, "formula": "C25La6Si26Zn7", "electron_barrier_eV": 1.34, "hole_barrier_eV": 1.79, "interface_energy_J_per_m2": 1.43, "rough_electron_barrier_at_the_opposite_face_eV": 2.28, "k_mesh": [6, 6, 1], "largest_force_eV_per_angstrom": 0.119, "relaxation_settled": true, "thickest_mixed_layer_angstrom": 0.0, "contact_atoms": 13, "contact_atoms_over_3.6_angstrom_from_the_semiconductors": 7, "structure_from_the_learned_potential": {"lattice_angstrom": [[0.0, 5.327, 0.0], [-4.614, -2.664, 0.0], [1.536, 0.941, 35.35]], "species": ["Zn", "La", "Zn", "La", "C", "Si", "Si", "C", "C", "C", "Si", "Si", "Si", "C", "C", "C", "Si", "Si", "Si", "C", "C", "C", "Si", "Si", "Si", "C", "C", "C", "Si", "Si", "Si", "C", "C", "C", "Si", "Si", "Si", "C", "C", "C", "Si", "Si", "Si", "C", "C", "C", "Si", "Si", "Si", "C", "C", "C", "Si", "Si", "Si", "Zn", "Zn", "La", "Zn", "La", "Zn", "La", "Zn", "La"], "cartesian_positions_angstrom": [[-4.541, -1.061, -14.093], [-3.042, 1.665, -12.956], [-1.577, 4.467, -12.286], [-0.017, 1.775, -10.591], [-2.322, 0.441, -10.609], [-3.136, 1.855, -9.729], [-1.507, 4.37, -9.703], [-0.003, 1.773, -7.881], [-3.078, 1.777, -7.852], [-1.537, 4.437, -7.838], [-1.507, 0.908, -7.269], [-4.614, 0.842, -7.255], [-3.116, -1.757, -7.255], [-1.541, 0.887, -5.354], [-3.075, -1.778, -5.348], [-4.612, 0.889, -5.348], [-4.615, -0.889, -4.735], [-1.538, 4.44, -4.734], [-3.075, 1.774, -4.732], [-4.614, -0.888, -2.836], [-1.538, 4.44, -2.836], [-3.076, 1.776, -2.836], [-3.076, 0.0, -2.205], [0.0, 0.0, -2.205], [-1.538, 2.664, -2.205], [-3.076, 0.0, -0.312], [0.0, 0.0, -0.312], [-1.538, 2.664, -0.312], [-4.614, -0.888, 0.312], [-1.538, 4.44, 0.312], [-3.076, 1.776, 0.312], [-4.614, -0.888, 2.199], [-1.538, 4.44, 2.199], [-3.076, 1.776, 2.199], [-1.538, 0.888, 2.83], [-3.076, -1.776, 2.83], [-4.614, 0.888, 2.83], [-1.54, 0.89, 4.731], [-3.075, -1.773, 4.731], [-4.613, 0.889, 4.731], [-4.615, -0.89, 5.347], [-1.535, 4.441, 5.347], [-3.078, 1.78, 5.348], [-4.614, -0.892, 7.246], [-1.533, 4.442, 7.246], [-3.078, 1.782, 7.248], [-3.076, 0.001, 7.852], [-1.536, 2.665, 7.862], [-4.614, 2.666, 7.881], [-3.079, 0.002, 9.737], [-1.54, 2.666, 9.762], [-4.616, 2.667, 9.832], [-3.068, 1.765, 10.415], [-4.608, -0.87, 10.423], [-1.555, -0.889, 10.417], [-1.52, 2.602, 12.484], [-3.024, -0.043, 12.416], [-4.578, 2.613, 13.235], [-3.049, -0.064, 14.935], [-1.512, 2.603, 15.873], [-4.584, 2.602, 16.644], [-3.05, -0.061, 18.009], [-1.507, 2.602, 19.109], [-4.575, 2.586, 19.978]]}, "structure_relaxed_in_r2scan": {"lattice_angstrom": [[0.0, 5.327, 0.0], [-4.614, -2.664, 0.0], [1.531, 0.914, 35.363]], "species": ["Zn", "La", "Zn", "La", "C", "Si", "Si", "C", "C", "C", "Si", "Si", "Si", "C", "C", "C", "Si", "Si", "Si", "C", "C", "C", "Si", "Si", "Si", "C", "C", "C", "Si", "Si", "Si", "C", "C", "C", "Si", "Si", "Si", "C", "C", "C", "Si", "Si", "Si", "C", "C", "C", "Si", "Si", "Si", "C", "C", "C", "Si", "Si", "Si", "Zn", "Zn", "La", "Zn", "La", "Zn", "La", "Zn", "La"], "cartesian_positions_angstrom": [[-4.545, -1.045, -14.045], [-3.046, 1.698, -12.909], [-1.597, 4.526, -12.292], [-0.008, 1.776, -10.582], [-2.313, 0.444, -10.612], [-3.126, 1.854, -9.71], [-1.514, 4.364, -9.694], [0.003, 1.77, -7.902], [-3.076, 1.773, -7.849], [-1.535, 4.432, -7.838], [-1.501, 0.906, -7.261], [-4.612, 0.84, -7.248], [-3.114, -1.76, -7.246], [-1.539, 0.886, -5.352], [-3.074, -1.78, -5.345], [-4.613, 0.886, -5.346], [-4.614, -0.89, -4.729], [-1.538, 4.439, -4.731], [-3.075, 1.773, -4.73], [-4.614, -0.888, -2.836], [-1.538, 4.44, -2.836], [-3.076, 1.776, -2.836], [-3.076, 0.0, -2.205], [0.0, 0.0, -2.205], [-1.538, 2.664, -2.205], [-3.076, 0.0, -0.312], [0.0, 0.0, -0.312], [-1.538, 2.664, -0.312], [-4.614, -0.888, 0.312], [-1.538, 4.44, 0.312], [-3.076, 1.776, 0.312], [-4.614, -0.888, 2.199], [-1.538, 4.44, 2.199], [-3.076, 1.776, 2.199], [-1.538, 0.888, 2.83], [-3.076, -1.776, 2.83], [-4.614, 0.888, 2.83], [-1.538, 0.887, 4.727], [-3.074, -1.775, 4.727], [-4.611, 0.886, 4.727], [-4.613, -0.891, 5.343], [-1.534, 4.439, 5.344], [-3.075, 1.778, 5.344], [-4.612, -0.892, 7.236], [-1.531, 4.44, 7.236], [-3.074, 1.778, 7.236], [-3.072, -0.0, 7.852], [-1.534, 2.663, 7.86], [-4.609, 2.663, 7.872], [-3.069, 0.0, 9.734], [-1.532, 2.662, 9.755], [-4.605, 2.663, 9.791], [-3.065, 1.766, 10.425], [-4.601, -0.881, 10.42], [-1.539, -0.887, 10.417], [-1.538, 2.61, 12.549], [-3.046, -0.054, 12.451], [-4.604, 2.61, 13.274], [-3.051, -0.045, 14.989], [-1.511, 2.617, 15.936], [-4.595, 2.61, 16.635], [-3.061, -0.041, 18.081], [-1.531, 2.624, 19.207], [-4.591, 2.595, 20.042]]}}, {"contact_face": "(100)", "contact_strains_percent": [0.4, -3.4], "area_angstrom2": 41.0, "formula": "C41La12Si40Zn9", "electron_barrier_eV": 1.26, "hole_barrier_eV": 1.88, "interface_energy_J_per_m2": 1.42, "rough_electron_barrier_at_the_opposite_face_eV": 1.8, "k_mesh": [6, 4, 1], "largest_force_eV_per_angstrom": 0.111, "relaxation_settled": true, "thickest_mixed_layer_angstrom": 0.0, "contact_atoms": 21, "contact_atoms_over_3.6_angstrom_from_the_semiconductors": 14, "structure_from_the_learned_potential": {"lattice_angstrom": [[0.0, 5.327, 0.0], [-7.689, -2.664, 0.0], [0.034, -1.482, 34.663]], "species": ["Zn", "Zn", "Zn", "La", "La", "La", "C", "C", "C", "C", "C", "Si", "Si", "Si", "Si", "Si", "C", "C", "C", "C", "C", "Si", "Si", "Si", "Si", "Si", "C", "C", "C", "C", "C", "Si", "Si", "Si", "Si", "Si", "C", "C", "C", "C", "C", "Si", "Si", "Si", "Si", "Si", "C", "C", "C", "C", "C", "Si", "Si", "Si", "Si", "Si", "C", "C", "C", "C", "C", "Si", "Si", "Si", "Si", "Si", "C", "C", "C", "C", "C", "Si", "Si", "Si", "Si", "Si", "C", "Si", "C", "C", "Si", "Si", "C", "C", "Si", "Si", "C", "La", "La", "La", "Zn", "Zn", "Zn", "La", "La", "La", "Zn", "Zn", "Zn", "La", "La", "La"], "cartesian_positions_angstrom": [[-1.011, 3.671, -14.54], [-3.642, 1.024, -14.536], [-6.168, -1.439, -14.491], [-6.178, 1.208, -12.554], [-3.504, 3.709, -12.418], [-1.144, 1.039, -12.419], [-1.557, 2.642, -10.45], [-3.064, -0.022, -10.446], [-7.662, 2.658, -10.413], [-4.649, 2.66, -10.41], [-6.153, 0.031, -10.347], [-3.105, 1.744, -9.821], [-1.516, 4.407, -9.821], [-7.666, -0.873, -9.772], [-4.642, -0.872, -9.767], [-6.154, 1.816, -9.704], [-1.538, 4.433, -7.896], [-3.079, 1.77, -7.897], [-0.007, 1.774, -7.871], [-4.609, -0.889, -7.868], [-6.154, 1.78, -7.827], [-1.545, 0.879, -7.265], [-3.069, 3.542, -7.264], [-0.01, 3.55, -7.241], [-4.606, 0.887, -7.24], [-6.153, -1.767, -7.232], [-1.539, 0.884, -5.358], [-6.152, -1.772, -5.34], [-7.693, 0.887, -5.345], [-3.075, 3.548, -5.357], [-4.61, 0.887, -5.344], [-7.694, -0.889, -4.728], [-4.61, -0.889, -4.729], [-6.152, 1.775, -4.729], [-1.541, 4.438, -4.731], [-3.073, 1.775, -4.731], [-7.69, -0.888, -2.836], [-4.614, -0.888, -2.836], [-6.152, 1.776, -2.836], [-1.538, 4.44, -2.836], [-3.076, 1.776, -2.836], [-6.152, 0.0, -2.205], [-3.076, 0.0, -2.205], [-4.614, 2.664, -2.205], [0.0, 0.0, -2.205], [-1.538, 2.664, -2.205], [-6.152, 0.0, -0.312], [-3.076, 0.0, -0.312], [-4.614, 2.664, -0.312], [0.0, 0.0, -0.312], [-1.538, 2.664, -0.312], [-7.69, -0.888, 0.312], [-4.614, -0.888, 0.312], [-6.152, 1.776, 0.312], [-1.538, 4.44, 0.312], [-3.076, 1.776, 0.312], [-7.69, -0.888, 2.199], [-4.614, -0.888, 2.199], [-6.152, 1.776, 2.199], [-1.538, 4.44, 2.199], [-3.076, 1.776, 2.199], [-1.538, 0.888, 2.83], [-6.152, -1.776, 2.83], [-7.69, 0.888, 2.83], [-3.076, 3.552, 2.83], [-4.614, 0.888, 2.83], [-1.559, 0.882, 4.782], [-6.151, -1.752, 4.701], [-7.717, 0.886, 4.708], [-3.053, 3.546, 4.783], [-4.585, 0.886, 4.708], [-7.702, -0.883, 5.335], [-4.601, -0.883, 5.337], [-6.151, 1.772, 5.196], [-1.521, 4.444, 5.439], [-3.091, 1.78, 5.44], [-6.152, 1.733, 6.987], [-6.153, 0.039, 7.702], [-7.7, -0.894, 7.22], [-4.606, -0.894, 7.222], [-7.45, 2.686, 7.843], [-4.856, 2.685, 7.85], [-1.462, 4.464, 7.453], [-3.153, 1.8, 7.455], [-1.498, 2.628, 8.041], [-3.117, -0.034, 8.04], [-6.159, 2.669, 9.452], [-6.125, -0.283, 10.627], [-0.962, 4.871, 10.51], [-3.623, 2.205, 10.51], [-1.042, 2.222, 12.509], [-3.519, -0.439, 12.512], [-6.135, 2.323, 12.648], [-3.554, 2.237, 14.462], [-1.019, 4.898, 14.466], [-6.13, -0.367, 14.377], [-3.581, -0.433, 16.334], [-0.989, 2.223, 16.331], [-6.13, 2.354, 16.322], [-3.575, 2.24, 18.252], [-1.008, 4.898, 18.254], [-6.137, -0.338, 18.195]]}, "structure_relaxed_in_r2scan": {"lattice_angstrom": [[0.0, 5.327, 0.0], [-7.689, -2.664, 0.0], [0.04, -1.515, 34.617]], "species": ["Zn", "Zn", "Zn", "La", "La", "La", "C", "C", "C", "C", "C", "Si", "Si", "Si", "Si", "Si", "C", "C", "C", "C", "C", "Si", "Si", "Si", "Si", "Si", "C", "C", "C", "C", "C", "Si", "Si", "Si", "Si", "Si", "C", "C", "C", "C", "C", "Si", "Si", "Si", "Si", "Si", "C", "C", "C", "C", "C", "Si", "Si", "Si", "Si", "Si", "C", "C", "C", "C", "C", "Si", "Si", "Si", "Si", "Si", "C", "C", "C", "C", "C", "Si", "Si", "Si", "Si", "Si", "C", "Si", "C", "C", "Si", "Si", "C", "C", "Si", "Si", "C", "La", "La", "La", "Zn", "Zn", "Zn", "La", "La", "La", "Zn", "Zn", "Zn", "La", "La", "La"], "cartesian_positions_angstrom": [[-1.039, 3.686, -14.592], [-3.627, 1.046, -14.601], [-6.161, -1.437, -14.54], [-6.184, 1.227, -12.549], [-3.483, 3.71, -12.38], [-1.174, 1.045, -12.368], [-1.557, 2.651, -10.451], [-3.056, -0.013, -10.45], [-7.66, 2.654, -10.418], [-4.644, 2.655, -10.415], [-6.149, 0.028, -10.371], [-3.102, 1.748, -9.799], [-1.515, 4.411, -9.798], [-7.656, -0.87, -9.77], [-4.645, -0.868, -9.766], [-6.151, 1.809, -9.7], [-1.536, 4.432, -7.885], [-3.078, 1.769, -7.885], [-0.007, 1.773, -7.874], [-4.608, -0.89, -7.871], [-6.153, 1.777, -7.833], [-1.543, 0.88, -7.257], [-3.071, 3.544, -7.256], [-0.008, 3.548, -7.239], [-4.607, 0.885, -7.238], [-6.152, -1.771, -7.236], [-1.539, 0.885, -5.353], [-6.152, -1.773, -5.344], [-7.692, 0.885, -5.344], [-3.076, 3.548, -5.352], [-4.612, 0.885, -5.344], [-7.692, -0.89, -4.726], [-4.612, -0.89, -4.726], [-6.152, 1.774, -4.728], [-1.54, 4.438, -4.728], [-3.074, 1.774, -4.728], [-7.69, -0.888, -2.836], [-4.614, -0.888, -2.836], [-6.152, 1.776, -2.836], [-1.538, 4.44, -2.836], [-3.076, 1.776, -2.836], [-6.152, 0.0, -2.205], [-3.076, 0.0, -2.205], [-4.614, 2.664, -2.205], [0.0, 0.0, -2.205], [-1.538, 2.664, -2.205], [-6.152, 0.0, -0.312], [-3.076, 0.0, -0.312], [-4.614, 2.664, -0.312], [0.0, 0.0, -0.312], [-1.538, 2.664, -0.312], [-7.69, -0.888, 0.312], [-4.614, -0.888, 0.312], [-6.152, 1.776, 0.312], [-1.538, 4.44, 0.312], [-3.076, 1.776, 0.312], [-7.69, -0.888, 2.199], [-4.614, -0.888, 2.199], [-6.152, 1.776, 2.199], [-1.538, 4.44, 2.199], [-3.076, 1.776, 2.199], [-1.538, 0.888, 2.83], [-6.152, -1.776, 2.83], [-7.69, 0.888, 2.83], [-3.076, 3.552, 2.83], [-4.614, 0.888, 2.83], [-1.555, 0.889, 4.771], [-6.15, -1.758, 4.698], [-7.713, 0.886, 4.706], [-3.056, 3.553, 4.771], [-4.588, 0.886, 4.706], [-7.697, -0.884, 5.346], [-4.603, -0.884, 5.345], [-6.151, 1.767, 5.213], [-1.519, 4.451, 5.427], [-3.092, 1.787, 5.427], [-6.151, 1.727, 6.998], [-6.149, 0.045, 7.799], [-7.688, -0.89, 7.222], [-4.611, -0.89, 7.221], [-7.459, 2.69, 7.825], [-4.842, 2.689, 7.822], [-1.47, 4.466, 7.427], [-3.141, 1.802, 7.429], [-1.497, 2.64, 8.035], [-3.11, -0.026, 8.034], [-6.156, 2.677, 9.467], [-6.145, -0.277, 10.7], [-0.97, 4.813, 10.466], [-3.629, 2.161, 10.449], [-1.062, 2.176, 12.581], [-3.53, -0.49, 12.584], [-6.147, 2.429, 12.661], [-3.581, 2.202, 14.429], [-0.996, 4.88, 14.449], [-6.148, -0.295, 14.396], [-3.588, -0.481, 16.337], [-1.002, 2.181, 16.321], [-6.124, 2.397, 16.274], [-3.587, 2.198, 18.213], [-0.972, 4.855, 18.217], [-6.144, -0.31, 18.184]]}}], "notes_on_the_results": {"notes": ["the search could add or remove atoms at the chemical potentials given, as if from a reservoir, and the interface energy includes what that gained; had the two crystals been their only source, with pure elements left over, the same cells would give 1.67 J/m², or less if those elements reacted in turn"]}, "run_times": ["structure search with the learned potential PET-MAD, 2 runs (64 to 102 atoms): 377 to 432 s each on 16 vCPUs (AMD EPYC, Intel Xeon).", "r²SCAN relaxation in our DFT code, 2 runs (64 to 102 atoms): 57 to 155 s each on 16 vCPUs (Intel Xeon).", "r²SCAN single point in our DFT code (64 atoms): 159 s on 16 vCPUs (AMD EPYC).", "r²SCAN single point in our DFT code (102 atoms): 171 s on 16 vCPUs (Intel Xeon)."]}